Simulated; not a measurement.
{"formula": "Ba3Rh4Zn2", "space_group": "C2/m", "property": "optical response and colour of a metal", "method": {"name": "r²SCAN", "program": "dft", "known_error": "In our tests on 21 metals, its reflectance near 633 nm missed the measured one by 4 percentage points in the median, but by 19 to 28 in copper, TiN and AuAl₂, and in an earlier test by 38 in VN."}, "notes": ["The spectrum is that of independent particles, without local fields or spin–orbit coupling. The free electrons' damping isn't calculated, but taken as 0.1 eV. The transitions between bands are smeared by 0.1 eV, and their lifetimes, which would smooth peaks and dips, are left out.", "A reflectance is a flat surface's at normal incidence, and the colour is that of its mirror reflection in daylight. They and ε are means over polarisations. The film is free-standing and has that mean ε, and the sunlight is AM1.5G. The sphere is far smaller than the wavelength, and a value for a range is a mean over photon energy. The dip is the lowest clear local minimum from 390 to 750 nm, and its place is only rough.", "The lowest plasmon is taken as the first energy at which ε₁ rises through zero with an ε₂ under 2, or under 5 if that zero is sharp. The strongest peak of energy loss can lie far higher. Over 8 eV ε₁ often grazes zero, so the plasmon can be many eV wide, and another zero could have counted. Its energy hasn't been tested against measurement."], "values": {"unscreened_plasma_energy_of_free_electrons_eV": 2.09, "least_unscreened_plasma_energy_over_polarisations_eV": 1.62, "polarisation_of_plasmon_and_onset": "in the direction in which the crystal conducts best", "lowest_plasmon_eV": 9.09, "interband_onset_eV": null, "reflectance_percent": {"450 nm": 50, "550 nm": 49, "633 nm": 53, "650 nm": 54}, "permittivity_at_633_nm": {"ε1": -0.6, "ε2": 18}, "dip_in_reflectance": {"wavelength_nm": 490, "reflectance_percent": 48}, "interband_ε2": {"0.5 eV": 47, "0.75 eV": 27, "1 eV": 23, "1.25 eV": 27, "1.5 eV": 25, "2 eV": 17, "3 eV": 14, "5 eV": 3.5}, "plasmonic_quality_−ε1/ε2_at_633_nm": 0.03, "colour_CIELAB": {"L*": 76, "a*": 3, "b*": 0, "C*": 3}, "sunlight_absorbed_by_an_opaque_piece_percent": 47, "daylight_through_a_10_nm_film_percent": 29, "width_of_hyperbolic_range_eV": 0.0, "absorption_of_a_small_sphere_in_water_um2_per_um3": {"400 to 700 nm": 16, "700 to 1350 nm": 4.3}, "mean_interband_ε2_from_800_to_2500_nm": 28}, "structure": {"cell": {"a": 11.365, "b": 4.379, "c": 8.793, "beta": 100.58}, "sites": [["Ba", "2a", 0, 0, 0], ["Ba", "4i", 0.3757, 0, 0.6191], ["Rh", "4i", 0.088, 0, 0.6446], ["Rh", "4i", 0.2433, 0, 0.9242], ["Zn", "4i", 0.3295, 0, 0.218]], "relaxed_in": "r²SCAN", "starting_structure": "a calculated one from the Alexandria database"}, "ground_state": {"method": "r²SCAN", "program": "dft", "energy_above_hull_meV_per_atom": 9, "magnetic_order": "none"}, "notes_on_the_results": {"notes": ["The free electrons' plasma energy is 2.09 eV (2.6 at 28° from c, 1.9 along b and 1.6 at 17° from a). The plasmon is given for light polarised in the direction in which the crystal conducts best. That polarisation's ε₁ first rises through zero at 0.87 eV, but with an ε₂ of 30 that is too damped to count as a plasmon. The lowest zero that is sharp, or has little loss, is the plasmon at 9.09 eV.", "For light polarised in the direction in which the crystal conducts best, the ε₂ of the transitions between bands is already over 1 at 0.3 eV, the lowest energy that is looked at, so no onset is given. A clear window, in which it stays under 1 just above the plasmon, is looked for only where the plasmon lies under 5 eV.", "At 633 nm, by axis, ε is −5.0 + 20i along b, −4.3 + 17i at 37° from c and 7.4 + 16i at 27° from a. Depending on the polarisation, the reflectance runs from 45 to 59%, a contrast of 14 points.", "The absorption of a small sphere of it in water has no strong, clear peak between 0.5 and 5 eV, but rises to 133 μm² per μm³ by 5 eV. The sphere's plasmon needs ε₁ near −3.5 and a small ε₂.", "From 5.57 eV to 7.71 eV, ε₁ is negative for one polarisation and positive for another, and that is the widest of several such stretches. But to count as hyperbolic it has to be larger in size than ε₂ in both, and no such range is 0.05 eV wide. Within that stretch it comes nearest at 7.28 eV, where ε is −0.93 + 4.5i at 20° from a and 0.39 + 2.6i along b."]}, "run_times": {"this_property": ["r²SCAN single point with independent-particle optics (9 atoms, 300 k-points, 158 bands, k·p interpolation between the k-points): 4.8 min on 4 vCPUs (Intel Xeon)."]}}